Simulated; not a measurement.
{"formula": "Zn2CrSbO6", "space_group": "P2_1/m", "property": "electric field gradients and quadrupole couplings", "method": {"name": "r²SCAN+U (U = 1 eV on Cr)", "program": "dft", "known_error": "In our tests on 74 crystals, none a known magnet or with a U, 83 quadrupole couplings lay typically 10% from the measured ones, but small ones can be far off, and in four salts with nearly degenerate d orbitals Fe's Mössbauer splittings were mostly 1.6 to 3 times too large."}, "notes": ["The gradients are for atoms at rest. Vzz is the tensor's principal value of largest size. A coupling is the size of eQVzz/h, for the isotope's tabulated quadrupole moment Q (Stone, IAEA, INDC(NDS)-0833, 2021). A site's number counts its element's sites in the structure's order.", "Spin–orbit coupling is left out, which can move the gradients at and beside Sb. In our tests it moved some heavy elements' by next to nothing, and Bi's in Bi₂Se₃ by over half.", "The gradients are those of the magnetic state, whose order, uneven filling of the orbitals or slight distortion can give a site a gradient or an asymmetry that the structure's symmetry forbids. Where it makes a site's atoms differ, the largest is given. An NQR line leaves out the hyperfine field of that order, which would split it.", "The remaining notes are on the crystal's structure and ground state.", "In our tests on oxides, the gap in r²SCAN with a U missed measured ones by 0.5 eV on average, and was about as often too wide as too narrow.", "r²SCAN+U can choose the wrong magnetic order, or give one to a crystal that really has none."], "caution": "Some of these results are doubtful; see the notes after them.", "structure": {"cell": {"a": 5.16, "b": 7.596, "c": 5.227, "beta": 90.01}, "sites": [["Zn", "2e", 0.0116, 0.25, 0.4462], ["Zn", "2e", 0.518, 0.25, 0.9798], ["Cr", "2a", 0, 0, 0], ["Sb", "2d", 0.5, 0, 0.5], ["O", "2e", 0.6293, 0.25, 0.5761], ["O", "2e", 0.8866, 0.25, 0.0773], ["O", "4f", 0.1792, 0.0665, 0.6765], ["O", "4f", 0.3284, 0.0666, 0.1811]], "relaxed_in": "r²SCAN+U (U = 1 eV on Cr)", "starting_structure": "a calculated one from the Alexandria database"}, "values": {"sites": {"Zn1": {"Vzz_1e21_V_per_m2": -6.62, "asymmetry": 0.41, "isotope": "67Zn", "quadrupole_coupling_size_MHz": 19.5, "highest_NQR_line_MHz": 5.68}, "Zn2": {"Vzz_1e21_V_per_m2": -5.33, "asymmetry": 0.55, "isotope": "67Zn", "quadrupole_coupling_size_MHz": 15.7, "highest_NQR_line_MHz": 4.48}, "Cr": {"Vzz_1e21_V_per_m2": 1.48, "asymmetry": 0.62, "isotope": "53Cr", "quadrupole_coupling_size_MHz": 5.37, "highest_NQR_line_MHz": 2.85}, "Sb": {"Vzz_1e21_V_per_m2": 16.3, "asymmetry": 0.11, "Vzz_axis": "towards a neighbouring O", "isotope": "121Sb", "quadrupole_coupling_size_MHz": 214, "highest_NQR_line_MHz": 64.1}, "O1": {"Vzz_1e21_V_per_m2": 7.16, "asymmetry": 0.12, "isotope": "17O", "quadrupole_coupling_size_MHz": 4.43, "highest_NQR_line_MHz": 1.33}, "O2": {"Vzz_1e21_V_per_m2": -3.57, "asymmetry": 0.38, "isotope": "17O", "quadrupole_coupling_size_MHz": 2.21, "highest_NQR_line_MHz": 0.645}, "O3": {"Vzz_1e21_V_per_m2": 8.79, "asymmetry": 0.87, "isotope": "17O", "quadrupole_coupling_size_MHz": 5.44, "highest_NQR_line_MHz": 1.47}, "O4": {"Vzz_1e21_V_per_m2": 8.53, "asymmetry": 0.86, "isotope": "17O", "quadrupole_coupling_size_MHz": 5.28, "highest_NQR_line_MHz": 1.43}}}, "ground_state": {"method": "r²SCAN+U", "program": "dft", "energy_above_hull_meV_per_atom": 93, "magnetic_order": "ferromagnetic", "kind_of_order_is_decided_in_this_method": false}, "notes_on_the_results": {"notes": ["Among the atoms of Sb, Vzz lies along 2 different directions.", "By Löwdin's projections, Sb's p orbital along the axis of Vzz holds 0.61 electrons, and the two across it 0.61 each on average. These counts move charge from anions to cations, so they compare only between sites with like neighbours, and to about 0.03 electron. In our tests an imbalance of under 0.2 electron followed the gradient poorly.", "Where the asymmetry is near 1, Vzz's sign and axis say little.", "The remaining notes are on the crystal's structure and ground state.", "The magnetic order is undecided, since the lowest states are too close to rank with confidence.", "The gap depends on the order: in r²SCAN+U and on the same k-points, another state, with opposed spins and no net moment, has a gap that is 0.08 eV wider."]}, "run_times": {"this_property": ["r²SCAN+U single point with electric field gradients (20 atoms, 192 k-points, spin-polarised): 27 s on 16 vCPUs (AMD EPYC).", "r²SCAN+U single point (20 atoms, 192 k-points, spin-polarised): 36 s on 16 vCPUs (AMD EPYC).", "Together these used 17 vCPU-minutes."]}}